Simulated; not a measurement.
{"formula": "CeCm3(PO4)4", "space_group": "Cm", "property": "effective masses", "method": {"name": "r²SCAN+U without spin–orbit coupling or phonons, as the bare bands' conductivity masses, averaged over each edge's carriers at 300 K", "program": "The DFT code and BoltzTraP2 26.3.1"}, "notes": ["A carrier's mass is the harmonic mean over directions.", "The distance to the next band is the least at one k-point, among the states within 0.1 eV of the edge.", "A density-of-states mass is that of one band with both spins which would hold as many carriers.", "The moments are held in their order, which a real crystal may have lost at 300 K. Another order, even of nearly the same energy, can halve or double a heavy mass.", "Values are capped at 50 mₑ. A heavier mass is only rough, and the interpolation's noise can make it far too light.", "The calculated cell is nearly 2 copies of a smaller one. That folds the bands, so the next band can be the same one, brought from another wavevector.", "These masses can depend strongly on the U, and with the same U two codes differed by a quarter in one of our tests. Real carriers in such a crystal may hop as small polarons, which are left out.", "In reality an actinide's 5f bands are much changed by spin–orbit coupling and by correlation, which are left out, so the figures for any edge that is made of them are only a rough guide.", "The remaining notes are on the crystal's structure and ground state.", "Nearly all the compounds of Cm from which the hull is built are copies of like elements' compounds, so a missing competing phase is likelier than usual.", "In our tests on UO₂, CeO₂ and CeF₃, the gap in r²SCAN+U was about 1 to 3 eV too narrow (against the measured gaps in Chen and Kaltsoyannis, J. Phys. Chem. C 126, 11426, 2022; Lukens et al., Chemical Science, 2023; and Itoh et al., Journal of Luminescence, 2009).", "r²SCAN+U can choose the wrong magnetic order, or give one to a crystal that really has none."], "caution": "Some of these results are doubtful; see the notes after them.", "structure": {"cell": {"a": 9.445, "b": 7.1, "c": 9.444, "beta": 97.49}, "sites": [["Ce", "2a", -0.0004, 0, 0.0002], ["Cm", "2a", 0.1243, 0, 0.6246], ["Cm", "2a", 0.4995, 0, 0.5005], ["Cm", "2a", 0.6248, 0, 0.1261], ["P", "2a", 0.2513, 0, 0.2517], ["P", "2a", 0.3755, 0, 0.8739], ["P", "2a", 0.7478, 0, 0.749], ["P", "2a", 0.8736, 0, 0.3768], ["O", "2a", 0.2135, 0, 0.8825], ["O", "2a", 0.2416, 0, 0.4137], ["O", "2a", 0.3843, 0, 0.7119], ["O", "2a", 0.4134, 0, 0.2423], ["O", "2a", 0.7115, 0, 0.3857], ["O", "2a", 0.7378, 0, 0.9109], ["O", "2a", 0.8823, 0, 0.2147], ["O", "2a", 0.9095, 0, 0.7387], ["O", "4b", 0.1714, 0.3284, 0.6728], ["O", "4b", 0.1756, 0.172, 0.1759], ["O", "4b", 0.4506, 0.3288, 0.4527], ["O", "4b", 0.4518, 0.1704, 0.9513]], "relaxed_in": "r²SCAN+U (U = 1 eV on Ce)", "starting_structure": "a guess, made by putting other elements into another crystal's structure, with its cell estimated from like compounds, by learned potentials and a fit to DFT's volumes"}, "values": {"electron_mass_mₑ": "over 50", "electron_masses_by_direction_mₑ": {"along b": 27, "at 10° from the normal to the bc plane": "over 50", "at 10° from c": "over 50"}, "electron_density_of_states_mass_mₑ": 15, "effective_density_of_conduction_states_at_300_K_per_cm3": 1.4e+21, "distance_to_the_next_conduction_band_of_its_spin_eV": 0.06, "distance_to_the_conduction_bottom_of_the_other_spin_eV": 0.51, "hole_mass_mₑ": "over 50", "hole_masses_by_direction_mₑ": {"along b": "over 50", "along a": "over 50", "normal to the ab plane": "over 50"}, "hole_density_of_states_mass_mₑ": 21, "effective_density_of_valence_states_at_300_K_per_cm3": 2.4e+21, "distance_to_the_next_valence_band_of_its_spin_eV": 2.33, "distance_to_the_valence_top_of_the_other_spin_eV": 2.32}, "ground_state": {"method": "r²SCAN+U", "program": "dft", "energy_above_hull_meV_per_atom": 17, "magnetic_order": "ferrimagnetic", "kind_of_order_is_decided_in_this_method": false}, "notes_on_the_results": {"notes": ["Electrons: 27.3 mₑ along b, 690 at 10° from the normal to the bc plane and 1200 at 10° from c, with a harmonic mean of 77. Their density-of-states mass, that of one band with both spins which would hold as many carriers as all their valleys do, is 14.6 mₑ. At the edge's own wavevector, the next band of its spin lies 0.12 eV higher. Among the states within 0.1 eV of the edge, that vertical distance falls to about 0.06 eV. The other spin's edge lies about 0.51 eV higher.", "Holes: 980 mₑ along b, 1300 along a and 9800 normal to the ab plane, with a harmonic mean of 1600. Their density-of-states mass, that of one band with both spins which would hold as many carriers as all their valleys do, is 20.8 mₑ. At the edge's own wavevector, the next band of its spin lies 2.36 eV lower. Among the states within 0.1 eV of the edge, that vertical distance falls to about 2.33 eV. The other spin's edge lies about 2.32 eV lower.", "The gap of these bands, 1.97 eV, is well under HSE06's, 4.50, so their edges may be other states than the real ones, or have other shapes.", "The conduction band may be cerium's 4f, which r²SCAN misplaces.", "The remaining notes are on the crystal's structure and ground state.", "The magnetic order is undecided, since the lowest states are too close to rank with confidence."], "on_the_method": {"known_error": "We have no test on magnets or on bands as narrow as its electrons' and holes', whose masses depend strongly on the functional and the U, and whose real carriers often hop as small polarons."}}, "run_times": {"this_property": ["r²SCAN+U single point with band energies, 4 runs (24 atoms, 128 k-points, spin-polarised): from 79 s (bands at 24 k-points) to 5.8 min (bands at 320 k-points) on 16 vCPUs, summing to 15 min.", "BoltzTraP2, band interpolation and Boltzmann transport (24 atoms, 11 bands, 57 irreducible k-points): 4 s on 4 vCPUs (AMD EPYC).", "Together these used 3.9 vCPU-hours."]}}